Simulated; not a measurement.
{"formula": "Sr2Si", "space_group": "Pnma", "property": "point defect", "of": {"defect": "Sr vacancy", "site": ["Sr", "4c", 0.0187, 0.25, 0.1739]}, "method": {"name": "r²SCAN supercell at one k-point, searched from several starting structures in PBEsol, corrected for its size, and set against HSE06's band edges", "program": "VASP 6.6.1, with our DFT code for the band edges and the permittivity, and pydefect 0.10.1 for the correction", "known_error": "This sort of defect wasn't checked systematically, but donors' levels deeper than 0.1 eV were 0.4 eV from measured ones on average, and anion vacancies' 0.6 eV; formation energies were 0.5 eV off for Schottky and Frenkel pairs, nearly all in halides, and a like calculation of neutral oxygen vacancies was 0.8 eV off."}, "notes": ["Only the nearest neighbours are listed, so longer bonds may be left out."], "caution": "Some of these results are doubtful; see the notes after them.", "values": {"stable_charges": null, "transition_levels": null, "formation_energy_with_fermi_level_at_valence_band_top_eV": null, "formation_energy_with_fermi_level_in_mid_gap_eV": null}, "structure": {"cell": {"a": 8.132, "b": 5.142, "c": 9.58}, "sites": [["Sr", "4c", 0.0187, 0.25, 0.1739], ["Sr", "4c", 0.1506, 0.25, 0.5785], ["Si", "4c", 0.2532, 0.25, 0.8985]], "relaxed_in": "r²SCAN", "starting_structure": "a measured one from the Crystallography Open Database"}, "ground_state": {"method": "r²SCAN", "program": "our DFT code", "energy_above_hull_meV_per_atom": 0, "magnetic_order": "none"}, "notes_on_the_results": {"notes": ["Charges from +4 to −2 were calculated, in a supercell of 48 atoms whose images lie 12.6 Å apart. There, at one mean-value k-point, away from Γ, VASP relaxed 20 defect structures with PBEsol, and then, with r²SCAN, the best at each charge that the defect held. A relaxation stops, often at its first step in the second functional, once it is predicted to gain under 4 meV more in the first or 8 meV in the second, and that gain is counted. One that runs out of steps may have up to 50 meV left. The size correction (after Kumagai and Oba) uses a static permittivity of 22 to 26 by axis. Of two sites it is on the one that is lowest at a charge of −2, by 0.11 eV in PBEsol. Its other charges were started only there, and on another site its levels may differ.", "The band edges are HSE06's, by our DFT code, 0.8 eV apart. Aligned by the mean electrostatic potential, HSE06's valence-band top lies 0.21 eV below r²SCAN's, and its conduction-band bottom 0.01 eV below r²SCAN's, whose gap is 0.62 eV with the supercell's settings. Unless it is said below, a deep level stays put while those edges move, so its depth changes by that edge's shift.", "The defect's levels aren't settled, since at a charge of +4 the whole cell rearranged. Started from the same rearrangement, the perfect supercell gains nothing that matters in PBEsol, so the rearrangement is the defect's own, and reaches too far for this cell.", "The study goes on without counting those runs of the defect, so none of the numbers below is settled. That leaves no calculated state at a charge of +4, though one there may be stable. It may lie far lower, so any formation energy below may be far too high, and any charge beyond those that were calculated is a guess. As the Fermi level rises through the gap, the defect's charge goes from +2 to −2. (+2/−2) lies 0.10 eV above the valence-band top and 0.72 eV below the conduction-band bottom. It takes more than one electron at once (negative U), and there the charge +1 lies 0.23 eV higher, 0 lies 0.14 eV higher by a hydrogen-like estimate and −1 lies 0.05 eV higher by a hydrogen-like estimate.", "At a charge of −2, its 5 nearest Si (at first 3.26 to 3.83 Å away) move about 0.25 Å outwards, and its 5 nearest Sr (at first 3.76 to 3.85 Å away) move about 0.35 Å inwards. At a charge of +2, one Si atom nearby moves 3.8 Å, into the empty site, and then has 2 Si at 2.41 to 2.49 Å.", "Formation energy, not settled: 1.83 eV with the Fermi level in mid-gap (2.26 eV at the valence-band top and 1.01 eV at the conduction-band bottom), under the conditions of growth that favour the defect most, with a chemical potential, counted from the element at 0 K, of −0.29 eV for Sr, in equilibrium with solid SrSi from the Materials Project. Under the conditions that favour it least, it costs 0.29 eV more.", "At a charge of +2 the defect can capture an electron from the conduction-band bottom, which frees 0.49 eV. Its luminescence isn't settled, since its level (+2/+1) turns on whether one of its orbitals moves with a band edge, which is in doubt, so these numbers are only for information. The atoms then move, by 3.7 amu^½ Å in mass-weighted distance, and give 0.18 eV to phonons, so the emission peaks at 0.31 eV. Of that relaxation, 0.07 eV is the correction for the cell's size, mostly for the ions' polarisation beyond it. The motion and its forces are only those within the cell. By the forces that set off that motion, the phonons' mean energy is 20 meV, and so the Huang–Rhys factor is 9.2. That makes the band 0.14 eV wide at half its height in the cold, and 0.23 eV at 300 K. The two states' parabolas cross 0.13 eV up, which is the classical barrier to capture without light. Any error in HSE06's gap passes into these energies. This capture is at the level (+2/+1), 0.33 eV above the valence-band top and 0.49 eV below the conduction-band bottom. That isn't among the levels above, since the state at a charge of +1 misses being stable by 0.23 eV where it comes nearest. In that state, with one unpaired electron and 37% of the atoms' spin on one Si, one Si atom nearby moves 3.8 Å, into the empty site, and then has 2 Si at 2.46 to 2.55 Å.", "At a charge of +4 and 0 at least one starting structure didn't settle, or rearranged the whole cell, and is left out. At a charge of 0 or above, the vacancy's holes can bond the anions around it in many ways. So further starting structures brought those anions together, or moved one towards the empty site. The most promising new structures, if any, were also relaxed in r²SCAN, and count where it finds them clearly lower. A still lower one isn't ruled out. That near the valence-band top, and at so high a charge, (+2/−2) may not lie in the gap at all, given the error of the correction for the cell's size.", "These further numbers aren't settled. A state at a charge of +4 isn't counted, since the whole cell rearranged. If it is counted, then by r²SCAN's own states, at +4, +3, +2, +1, 0 and −2, the uncounted state at a charge of +4 misses being stable by 0.35 eV.", "The remaining notes are on the crystal's structure and ground state.", "At its size, the gap in r²SCAN is typically 20 to 40% too narrow, by our tests, and can be under half the real one."]}, "run_times": {"this_property": ["Our DFT code, r²SCAN single point (12 atoms, 24 k-points): 4 s on 4 vCPUs (Intel Xeon 6975P-C).", "Our DFT code, HSE06 single point with band energies (12 atoms, 54 k-points, bands at 3 k-points): 86 s on 32 vCPUs (AMD EPYC).", "Our DFT code, r²SCAN single point with band energies (12 atoms, 54 k-points, bands at 4 k-points): 6 s on 4 vCPUs (AMD EPYC 9R45).", "Our DFT code, r²SCAN DFPT Γ-point phonons, permittivity and Born charges with their ground state (12 atoms, 108 k-points, further k-points of its own for the field's response): 5.6 min on 4 vCPUs (Intel Xeon 6975P-C).", "pydefect, finite-size charge corrections, 21 runs: 1 to 3 s each on 4 vCPUs, summing to 50 s.", "Its runs, timed or not, include those on the perfect crystal, and any on an element, but not those behind its hull of competing phases."]}}